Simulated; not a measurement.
{"formula": "NbCrMnAl", "space_group": "F-43m", "property": "optical response and colour of a metal", "method": {"name": "r²SCAN", "program": "dft", "known_error": "In our tests on 21 metals, its reflectance near 633 nm missed the measured one by 4 percentage points in the median, but by 19 to 28 in copper, TiN and AuAl₂, and in an earlier test by 38 in VN."}, "notes": ["The spectrum is that of independent particles, without local fields or spin–orbit coupling. The free electrons' damping isn't calculated, but taken as 0.1 eV. The transitions between bands are smeared by 0.1 eV, and their lifetimes, which would smooth peaks and dips, are left out.", "A reflectance is a flat surface's at normal incidence, and the colour is that of its mirror reflection in daylight. They and ε are means over polarisations. The film is free-standing and has that mean ε, and the sunlight is AM1.5G. The sphere is far smaller than the wavelength, and a value for a range is a mean over photon energy. The dip is the lowest clear local minimum from 390 to 750 nm, and its place is only rough.", "These are the figures of the magnetic order that is given, and can change much with that order. The plasma energy and colour can be far off if the moments are false.", "The remaining notes are on the crystal's structure and ground state.", "r²SCAN puts the magnetic metals Cr, Fe and Co too low in energy beside many of their compounds, so one that has been made can seem unstable, most of all where that element is among its competing phases.", "r²SCAN can give a metal moments that are too large, or that the real one lacks, and can choose the wrong order."], "caution": "Some of these results are doubtful; see the notes after them.", "structure": {"cell": {"a": 6.061}, "sites": [["Nb", "4a", 0, 0, 0], ["Cr", "4c", 0.25, 0.25, 0.25], ["Mn", "4d", 0.75, 0.75, 0.75], ["Al", "4b", 0.5, 0.5, 0.5]], "relaxed_in": "r²SCAN", "starting_structure": "a calculated one from the Open Quantum Materials Database"}, "values": {"unscreened_plasma_energy_of_free_electrons_eV": null, "lowest_plasmon_eV": null, "interband_onset_eV": null, "reflectance_percent": {"450 nm": 55, "550 nm": 54, "633 nm": 55, "650 nm": 55}, "permittivity_at_633_nm": {"ε1": 17, "ε2": 29}, "dip_in_reflectance": {"wavelength_nm": 520, "reflectance_percent": 52}, "interband_ε2": {"0.5 eV": 41, "0.75 eV": 29, "1 eV": 22, "1.25 eV": 29, "1.5 eV": 29, "2 eV": 30, "3 eV": 26, "5 eV": 9.0}, "colour_CIELAB": {"L*": 79, "a*": 2, "b*": 0, "C*": 2}, "sunlight_absorbed_by_an_opaque_piece_percent": 45, "daylight_through_a_10_nm_film_percent": 15, "absorption_of_a_small_sphere_in_water_um2_per_um3": {"400 to 700 nm": 7.7, "700 to 1350 nm": 2.6}, "mean_interband_ε2_from_800_to_2500_nm": 28}, "ground_state": {"method": "r²SCAN", "program": "dft", "energy_above_hull_meV_per_atom": 37, "magnetic_order": "ferrimagnetic"}, "notes_on_the_results": {"notes": ["In this method it is a semimetal, whose few free carriers depend on how the Fermi level is smeared. Their plasma energy comes out about 0.3 eV, which is too rough to count as a value, and the plasmon gets none either.", "Up to 8 eV, the mean ε₂ of the transitions between bands has local peaks of 43 at 0.4 eV, 31 at 2.1 eV and 30 at 3.2 eV. It is already over 1 at 0.3 eV, the lowest energy that is looked at, so no onset is given.", "The absorption of a small sphere of it in water has no strong, clear peak between 0.5 and 5 eV, but rises to 54 μm² per μm³ by 5 eV. The sphere's plasmon needs ε₁ near −3.5 and a small ε₂."]}, "run_times": {"this_property": ["r²SCAN single point with independent-particle optics (4 atoms, 9×9×9 k-mesh, 57 bands, k·p interpolation between the k-points, spin-polarised): 34 s on 4 vCPUs (AMD EPYC)."]}}